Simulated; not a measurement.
{"material": "amorphous Si₀.₉Zn₀.₁O₁.₉ on 4H-SiC", "family": "amorphous insulators on GaN and silicon carbide", "design": {"channel": "4H-SiC", "host": "Si", "guest": "Zn", "share": 0.1, "nitrogen": 0}, "what": "one periodic stack of amorphous Si₀.₉Zn₀.₁O₁.₉ and 4H-SiC(0001), with two interfaces", "formula": "Zn4C120H24O84Si154", "method": "Quenched from the melt with the learned potential PET-MAD, and partly relaxed in r²SCAN with the channel's inner planes held. The barriers use this stack's line-up, HSE06 edges for the channel, and dielectric-dependent PBE0 edges for the vibrating glass. The channel is two mirrored halves, whose backs are capped with hydrogen and face each other across a gap.", "check_against_measurements": {"summary": "Barriers for holes were compared with 18 photoemission values from three groups, mostly of simple oxides on GaN. A change of insulator within one group's values was 0.63 eV off, against 1.03 eV for predicting no change, but among the metal oxides alone it was hardly better than predicting no change. Barriers for electrons failed the same check (1.6 eV off, no better than no change), and oxynitrides, the interface's own dipole and the other properties are unchecked.", "properties": {"barrier for holes": {"bar": "missed, with an error in a change of 0.63 eV, where 0.5 was allowed and predicting no change gives 1.03", "least_change_taken_as_resolved": "0.65 eV"}}, "failed": {"barrier for electrons": "an error in a change of 1.63 eV, against a bar of 0.50 and 1.60 for predicting no change"}}, "known_limit": "Against 12 measured cases on GaN and SiC, ten of this method's conduction edges were within about 0.8 eV, as often high as low. MgO's was about 3 eV too low, and that of an oxide of Al and Ti 1.5 eV too high. So a change in the barrier for electrons between insulators was no better than predicting none.", "caveats": ["By our own rule, a cell is partly crystallised if its cations' strongest Bragg peak is over half a perfect crystal's. Glassy ones have 0.15 to 0.4 of it, and some lie between.", "The hybrid's gaps of these glasses can miss those of real films by about 2 eV either way. Silica's is 9.9 eV against a measured 8.9 (Afanas'ev and Stesmans, 2000), and MgO's barriers on GaN are 2.3 eV for holes and 0.1 for electrons, against a measured 1.2 and 2.8 (Supardan and colleagues, 2019)."], "against_photoemission": "This very pair wasn't compared. In the check's SiO₂ on 4H-SiC, the insulator's conduction edge over the channel's valence edge is 0.13 eV above one group's measured value, and the barrier for holes is 0.88 eV above one group's measured value. This design may miss by another amount.", "quench_ps": 13.8, "partly_crystallised": false, "strongest_bragg_peak_of_the_cations": 0.201, "barriers_ev": {"electrons": 1.478, "holes": 4.289}, "r2scan_gap_at_one_k_point_ev": 1.505, "largest_force_left_ev_angstrom": 0.103, "structure_from_learned_potential": {"lattice_angstrom": [[9.228, 5.328, 0.0], [-9.228, 5.328, 0.0], [0.0, 0.0, 45.842]], "sites_fractional": [["Si", 0.9995, 0.5034, 0.599], ["Si", 0.1649, 0.8427, 0.5993], ["Si", 0.9945, 0.0043, 0.598], ["Si", 0.1697, 0.3416, 0.5981], ["Si", 0.3307, 0.678, 0.5979], ["Si", 0.3371, 0.164, 0.5999], ["Si", 0.4963, 0.4999, 0.5992], ["Si", 0.6655, 0.8375, 0.5975], ["Si", 0.5092, 0.0045, 0.5983], ["Si", 0.6676, 0.3365, 0.5984], ["Si", 0.8343, 0.6682, 0.599], ["Si", 0.843, 0.1736, 0.5973], ["C", 0.1633, 0.6735, 0.5846], ["C", 0.3378, 0.0014, 0.5851], ["C", 0.169, 0.1692, 0.5863], ["C", 0.3353, 0.5084, 0.5847], ["C", 0.5009, 0.8369, 0.5833], ["C", 0.4978, 0.3337, 0.5851], ["C", 0.6653, 0.6674, 0.5859], ["C", 0.8318, 0.0022, 0.5829], ["C", 0.6722, 0.1719, 0.5845], ["C", 0.8324, 0.5025, 0.5841], ["C", 0.9978, 0.8381, 0.5847], ["C", 0.0052, 0.3401, 0.5835], ["Si", 0.1656, 0.668, 0.5434], ["Si", 0.3341, 0.9999, 0.5434], ["Si", 0.1673, 0.1669, 0.5438], ["Si", 0.3338, 0.5018, 0.5433], ["Si", 0.5, 0.834, 0.5427], ["Si", 0.4993, 0.3331, 0.5435], ["Si", 0.6662, 0.6663, 0.5437], ["Si", 0.833, 0.0002, 0.5425], ["Si", 0.6678, 0.1677, 0.5432], ["Si", 0.8332, 0.5004, 0.5433], ["Si", 0.9994, 0.8337, 0.5433], ["Si", 0.001, 0.3348, 0.5429], ["C", 0.1667, 0.5, 0.5293], ["C", 0.3333, 0.8333, 0.5293], ["C", 0.1667, 1.0, 0.5293], ["C", 0.3333, 0.3333, 0.5293], ["C", 0.5, 0.6667, 0.5293], ["C", 0.5, 0.1667, 0.5293], ["C", 0.6667, 0.5, 0.5293], ["C", 0.8333, 0.8333, 0.5293], ["C", 0.6667, 1.0, 0.5293], ["C", 0.8333, 0.3333, 0.5293], ["C", 0.0, 0.6667, 0.5293], ["C", 0.0, 0.1667, 0.5293], ["Si", 0.1667, 0.5, 0.4879], ["Si", 0.3333, 0.8333, 0.4879], ["Si", 0.1667, 1.0, 0.4879], ["Si", 0.3333, 0.3333, 0.4879], ["Si", 0.5, 0.6667, 0.4879], ["Si", 0.5, 0.1667, 0.4879], ["Si", 0.6667, 0.5, 0.4879], ["Si", 0.8333, 0.8333, 0.4879], ["Si", 0.6667, 1.0, 0.4879], ["Si", 0.8333, 0.3333, 0.4879], ["Si", 0.0, 0.6667, 0.4879], ["Si", 0.0, 0.1667, 0.4879], ["C", 0.1667, 0.6667, 0.4742], ["C", 0.3333, 0.0, 0.4742], ["C", 0.1667, 0.1667, 0.4742], ["C", 0.3333, 0.5, 0.4742], ["C", 0.5, 0.8333, 0.4742], ["C", 0.5, 0.3333, 0.4742], ["C", 0.6667, 0.6667, 0.4742], ["C", 0.8333, 0.0, 0.4742], ["C", 0.6667, 0.1667, 0.4742], ["C", 0.8333, 0.5, 0.4742], ["C", 0.0, 0.8333, 0.4742], ["C", 0.0, 0.3333, 0.4742], ["Si", 0.1667, 0.6667, 0.433], ["Si", 0.3333, 0.0, 0.433], ["Si", 0.1667, 0.1667, 0.433], ["Si", 0.3333, 0.5, 0.433], ["Si", 0.5, 0.8333, 0.433], ["Si", 0.5, 0.3333, 0.433], ["Si", 0.6667, 0.6667, 0.433], ["Si", 0.8333, 0.0, 0.433], ["Si", 0.6667, 0.1667, 0.433], ["Si", 0.8333, 0.5, 0.433], ["Si", 0.0, 0.8333, 0.433], ["Si", 0.0, 0.3333, 0.433], ["C", 1.0, 0.5, 0.4194], ["C", 0.1667, 0.8333, 0.4194], ["C", 0.0, 0.0, 0.4194], ["C", 0.1667, 0.3333, 0.4194], ["C", 0.3333, 0.6667, 0.4194], ["C", 0.3333, 0.1667, 0.4194], ["C", 0.5, 0.5, 0.4194], ["C", 0.6667, 0.8333, 0.4194], ["C", 0.5, 1.0, 0.4194], ["C", 0.6667, 0.3333, 0.4194], ["C", 0.8333, 0.6667, 0.4194], ["C", 0.8333, 0.1667, 0.4194], ["Si", 1.0, 0.5, 0.3781], ["Si", 0.1667, 0.8333, 0.3781], ["Si", 0.0, 0.0, 0.3781], ["Si", 0.1667, 0.3333, 0.3781], ["Si", 0.3333, 0.6667, 0.3781], ["Si", 0.3333, 0.1667, 0.3781], ["Si", 0.5, 0.5, 0.3781], ["Si", 0.6667, 0.8333, 0.3781], ["Si", 0.5, 1.0, 0.3781], ["Si", 0.6667, 0.3333, 0.3781], ["Si", 0.8333, 0.6667, 0.3781], ["Si", 0.8333, 0.1667, 0.3781], ["C", 0.1667, 0.6667, 0.3643], ["C", 0.3333, 0.0, 0.3643], ["C", 0.1667, 0.1667, 0.3643], ["C", 0.3333, 0.5, 0.3643], ["C", 0.5, 0.8333, 0.3643], ["C", 0.5, 0.3333, 0.3643], ["C", 0.6667, 0.6667, 0.3643], ["C", 0.8333, 0.0, 0.3643], ["C", 0.6667, 0.1667, 0.3643], ["C", 0.8333, 0.5, 0.3643], ["C", 0.0, 0.8333, 0.3643], ["C", 0.0, 0.3333, 0.3643], ["H", 0.1667, 0.6667, 0.341], ["H", 0.3333, 0.0, 0.341], ["H", 0.1667, 0.1667, 0.341], ["H", 0.3333, 0.5, 0.341], ["H", 0.5, 0.8333, 0.341], ["H", 0.5, 0.3333, 0.341], ["H", 0.6667, 0.6667, 0.341], ["H", 0.8333, 0.0, 0.341], ["H", 0.6667, 0.1667, 0.341], ["H", 0.8333, 0.5, 0.341], ["H", 0.0, 0.8333, 0.341], ["H", 0.0, 0.3333, 0.341], ["Si", 0.0004, 0.5058, 0.0019], ["Si", 0.1654, 0.8351, 0.0017], ["Si", 0.9989, 0.9952, 0.0011], ["Si", 0.1658, 0.3307, 0.0022], ["Si", 0.3234, 0.66, 0.9992], ["Si", 0.3303, 0.1713, 0.0007], ["Si", 0.5004, 0.497, 0.0001], ["Si", 0.6606, 0.8333, 0.9974], ["Si", 0.5026, 0.0127, 0.9981], ["Si", 0.6737, 0.3367, 0.0026], ["Si", 0.8349, 0.669, 0.0014], ["Si", 0.8431, 0.171, 0.9988], ["C", 0.1671, 0.67, 0.0151], ["C", 0.334, 0.0044, 0.0129], ["C", 0.163, 0.1636, 0.0151], ["C", 0.3344, 0.4993, 0.0137], ["C", 0.4946, 0.8354, 0.0106], ["C", 0.5019, 0.3328, 0.0144], ["C", 0.6648, 0.6684, 0.0123], ["C", 0.831, 0.9983, 0.0121], ["C", 0.6731, 0.1676, 0.0136], ["C", 0.8344, 0.504, 0.0152], ["C", 0.9995, 0.8329, 0.0159], ["C", 0.0017, 0.3372, 0.0143], ["Si", 0.167, 0.6674, 0.0555], ["Si", 0.3338, 0.0009, 0.0547], ["Si", 0.1659, 0.1657, 0.0556], ["Si", 0.3338, 0.5002, 0.0549], ["Si", 0.499, 0.834, 0.0537], ["Si", 0.5001, 0.3332, 0.0553], ["Si", 0.6662, 0.6674, 0.0544], ["Si", 0.8324, 0.9994, 0.0543], ["Si", 0.668, 0.1661, 0.0548], ["Si", 0.8337, 0.501, 0.0558], ["Si", 0.9999, 0.8333, 0.0559], ["Si", 0.9998, 0.3337, 0.0553], ["C", 0.1667, 0.5, 0.0685], ["C", 0.3333, 0.8333, 0.0685], ["C", 0.1667, 1.0, 0.0685], ["C", 0.3333, 0.3333, 0.0685], ["C", 0.5, 0.6667, 0.0685], ["C", 0.5, 0.1667, 0.0685], ["C", 0.6667, 0.5, 0.0685], ["C", 0.8333, 0.8333, 0.0685], ["C", 0.6667, 1.0, 0.0685], ["C", 0.8333, 0.3333, 0.0685], ["C", 0.0, 0.6667, 0.0685], ["C", 0.0, 0.1667, 0.0685], ["Si", 0.1667, 0.5, 0.1098], ["Si", 0.3333, 0.8333, 0.1098], ["Si", 0.1667, 1.0, 0.1098], ["Si", 0.3333, 0.3333, 0.1098], ["Si", 0.5, 0.6667, 0.1098], ["Si", 0.5, 0.1667, 0.1098], ["Si", 0.6667, 0.5, 0.1098], ["Si", 0.8333, 0.8333, 0.1098], ["Si", 0.6667, 1.0, 0.1098], ["Si", 0.8333, 0.3333, 0.1098], ["Si", 0.0, 0.6667, 0.1098], ["Si", 0.0, 0.1667, 0.1098], ["C", 0.1667, 0.6667, 0.1236], ["C", 0.3333, 0.0, 0.1236], ["C", 0.1667, 0.1667, 0.1236], ["C", 0.3333, 0.5, 0.1236], ["C", 0.5, 0.8333, 0.1236], ["C", 0.5, 0.3333, 0.1236], ["C", 0.6667, 0.6667, 0.1236], ["C", 0.8333, 0.0, 0.1236], ["C", 0.6667, 0.1667, 0.1236], ["C", 0.8333, 0.5, 0.1236], ["C", 0.0, 0.8333, 0.1236], ["C", 0.0, 0.3333, 0.1236], ["Si", 0.1667, 0.6667, 0.1648], ["Si", 0.3333, 0.0, 0.1648], ["Si", 0.1667, 0.1667, 0.1648], ["Si", 0.3333, 0.5, 0.1648], ["Si", 0.5, 0.8333, 0.1648], ["Si", 0.5, 0.3333, 0.1648], ["Si", 0.6667, 0.6667, 0.1648], ["Si", 0.8333, 0.0, 0.1648], ["Si", 0.6667, 0.1667, 0.1648], ["Si", 0.8333, 0.5, 0.1648], ["Si", 0.0, 0.8333, 0.1648], ["Si", 0.0, 0.3333, 0.1648], ["C", 1.0, 0.5, 0.1784], ["C", 0.1667, 0.8333, 0.1784], ["C", 0.0, 0.0, 0.1784], ["C", 0.1667, 0.3333, 0.1784], ["C", 0.3333, 0.6667, 0.1784], ["C", 0.3333, 0.1667, 0.1784], ["C", 0.5, 0.5, 0.1784], ["C", 0.6667, 0.8333, 0.1784], ["C", 0.5, 1.0, 0.1784], ["C", 0.6667, 0.3333, 0.1784], ["C", 0.8333, 0.6667, 0.1784], ["C", 0.8333, 0.1667, 0.1784], ["Si", 1.0, 0.5, 0.2197], ["Si", 0.1667, 0.8333, 0.2197], ["Si", 0.0, 0.0, 0.2197], ["Si", 0.1667, 0.3333, 0.2197], ["Si", 0.3333, 0.6667, 0.2197], ["Si", 0.3333, 0.1667, 0.2197], ["Si", 0.5, 0.5, 0.2197], ["Si", 0.6667, 0.8333, 0.2197], ["Si", 0.5, 1.0, 0.2197], ["Si", 0.6667, 0.3333, 0.2197], ["Si", 0.8333, 0.6667, 0.2197], ["Si", 0.8333, 0.1667, 0.2197], ["C", 0.1667, 0.6667, 0.2335], ["C", 0.3333, 0.0, 0.2335], ["C", 0.1667, 0.1667, 0.2335], ["C", 0.3333, 0.5, 0.2335], ["C", 0.5, 0.8333, 0.2335], ["C", 0.5, 0.3333, 0.2335], ["C", 0.6667, 0.6667, 0.2335], ["C", 0.8333, 0.0, 0.2335], ["C", 0.6667, 0.1667, 0.2335], ["C", 0.8333, 0.5, 0.2335], ["C", 0.0, 0.8333, 0.2335], ["C", 0.0, 0.3333, 0.2335], ["H", 0.1667, 0.6667, 0.2568], ["H", 0.3333, 0.0, 0.2568], ["H", 0.1667, 0.1667, 0.2568], ["H", 0.3333, 0.5, 0.2568], ["H", 0.5, 0.8333, 0.2568], ["H", 0.5, 0.3333, 0.2568], ["H", 0.6667, 0.6667, 0.2568], ["H", 0.8333, 0.0, 0.2568], ["H", 0.6667, 0.1667, 0.2568], ["H", 0.8333, 0.5, 0.2568], ["H", 0.0, 0.8333, 0.2568], ["H", 0.0, 0.3333, 0.2568], ["O", 0.9651, 0.6735, 0.7056], ["O", 0.9605, 0.9073, 0.7352], ["O", 0.326, 0.3348, 0.7695], ["Si", 0.1, 0.6435, 0.7119], ["O", 0.005, 0.5216, 0.9668], ["O", 0.1692, 0.6772, 0.9197], ["Zn", 0.5283, 0.3234, 0.6635], ["Si", 0.6007, 0.2162, 0.9442], ["O", 0.7121, 0.4617, 0.6871], ["Si", 0.8962, 0.0773, 0.6576], ["O", 0.5169, 0.2965, 0.7386], ["O", 0.8568, 0.6866, 0.9659], ["Si", 0.7196, 0.097, 0.8329], ["Si", 0.7912, 0.5709, 0.7137], ["O", 0.2816, 0.6229, 0.9647], ["O", 0.5798, 0.9566, 0.8224], ["O", 0.5988, 0.5374, 0.7749], ["Si", 0.4116, 0.3337, 0.9434], ["Zn", 0.8398, 0.4935, 0.653], ["Si", 0.6689, 0.6913, 0.7917], ["O", 0.354, 0.1473, 0.6362], ["O", 0.1284, 0.4107, 0.8233], ["O", 0.7479, 0.7859, 0.9147], ["Si", 0.0277, 0.2538, 0.9429], ["O", 0.6605, 0.6686, 0.8273], ["Si", 0.1631, 0.2145, 0.7602], ["O", 0.6199, 0.9346, 0.9084], ["O", 0.1586, 0.025, 0.6795], ["O", 0.6627, 0.8524, 0.633], ["O", 0.9534, 0.9594, 0.877], ["O", 0.2267, 0.7626, 0.7325], ["Si", 0.6156, 0.8032, 0.9266], ["O", 0.9294, 0.416, 0.7844], ["Si", 0.326, 0.4404, 0.6553], ["O", 0.2071, 0.8829, 0.8593], ["O", 0.8412, 0.6681, 0.6347], ["O", 0.342, 0.3827, 0.9173], ["O", 0.5697, 0.0752, 0.721], ["O", 0.9992, 0.8135, 0.9171], ["O", 0.3562, 0.3641, 0.8333], ["O", 0.3684, 0.8565, 0.7821], ["O", 0.5329, 0.0071, 0.6339], ["O", 0.3134, 0.8829, 0.6733], ["O", 0.6958, 0.3419, 0.9674], ["O", 0.0721, 0.4047, 0.9268], ["Zn", 0.1596, 0.7494, 0.8866], ["Si", 0.4706, 0.3047, 0.8296], ["Si", 0.223, 0.3789, 0.847], ["O", 0.3435, 0.569, 0.6744], ["O", 0.7119, 0.1312, 0.8658], ["O", 0.1605, 0.6278, 0.682], ["Si", 0.5324, 0.8931, 0.7877], ["O", 0.6935, 0.1979, 0.9186], ["Si", 0.3253, 0.7204, 0.6681], ["O", 0.3242, 0.1947, 0.9655], ["O", 0.9954, 0.5003, 0.6336], ["O", 0.7293, 0.682, 0.7199], ["O", 0.8289, 0.2396, 0.7387], ["O", 0.1106, 0.2304, 0.8635], ["O", 0.744, 0.0492, 0.6734], ["O", 0.4971, 0.8226, 0.6789], ["Si", 0.7023, 0.0725, 0.7367], ["Si", 0.8776, 0.8064, 0.894], ["O", 0.1882, 0.3588, 0.6335], ["O", 0.3144, 0.3161, 0.6784], ["Si", 0.136, 0.5603, 0.9435], ["O", 0.9989, 0.9698, 0.9654], ["O", 0.4452, 0.0291, 0.8908], ["O", 0.4957, 0.4769, 0.9645], ["O", 0.3275, 0.7074, 0.6322], ["Si", 0.2864, 0.0071, 0.661], ["O", 0.8769, 0.1763, 0.6315], ["Si", 0.6686, 0.58, 0.8549], ["O", 0.2342, 0.1011, 0.8917], ["Zn", 0.9706, 0.8393, 0.6564], ["O", 0.6497, 0.0343, 0.7709], ["O", 0.0344, 0.1465, 0.9189], ["O", 0.5652, 0.7614, 0.7856], ["O", 0.664, 0.3391, 0.6337], ["O", 0.1465, 0.8351, 0.9661], ["O", 0.7971, 0.4832, 0.7433], ["Si", 0.1662, 0.1758, 0.6906], ["O", 0.6427, 0.8309, 0.9615], ["O", 0.8779, 0.1812, 0.963], ["O", 0.4604, 0.664, 0.9185], ["O", 0.8662, 0.1921, 0.8169], ["O", 0.4227, 0.1483, 0.6885], ["Si", 0.8171, 0.8598, 0.7149], ["O", 0.408, 0.1521, 0.8458], ["Si", 0.6031, 0.934, 0.6553], ["Si", 0.3203, 0.0401, 0.8715], ["O", 0.8254, 0.6717, 0.8715], ["O", 0.0412, 0.4961, 0.7309], ["O", 0.1574, 0.3093, 0.9671], ["O", 0.6262, 0.4181, 0.8447], ["O", 0.504, 0.2811, 0.7965], ["O", 0.7407, 0.9477, 0.7286], ["O", 0.8619, 0.9012, 0.6815], ["Si", 0.2579, 0.872, 0.7586], ["O", 0.063, 0.2798, 0.7719], ["O", 0.2897, 0.5055, 0.8721], ["O", 0.512, 0.2809, 0.9272], ["O", 0.5527, 0.5559, 0.8799], ["O", 0.0936, 0.0654, 0.7797], ["Si", 0.4596, 0.1377, 0.7222], ["O", 0.9711, 0.0048, 0.6341], ["O", 0.4735, 0.4776, 0.6356], ["O", 0.8408, 0.8014, 0.7856], ["O", 0.1041, 0.8316, 0.7743], ["O", 0.166, 0.19, 0.726], ["O", 0.0272, 0.1831, 0.6795], ["Si", 0.4906, 0.3653, 0.7678], ["Si", 0.0035, 0.3303, 0.7985], ["Si", 0.0883, 0.1135, 0.8881], ["O", 0.1579, 0.8821, 0.6343], ["Si", 0.0007, 0.8264, 0.9524], ["O", 0.515, 0.0622, 0.963], ["Si", 0.4092, 0.5275, 0.8968], ["Si", 0.6107, 0.0683, 0.8956], ["O", 0.3309, 0.034, 0.7453], ["Si", 0.894, 0.406, 0.7487], ["Si", 0.9968, 0.8976, 0.7686]]}, "structure_after_r2scan": {"lattice_angstrom": [[9.228, 5.328, 0.0], [-9.228, 5.328, 0.0], [0.0, 0.0, 45.842]], "sites_fractional": [["Si", 0.0, 0.5019, 0.5982], ["Si", 0.1647, 0.8396, 0.5984], ["Si", 0.9941, 0.0027, 0.5974], ["Si", 0.1705, 0.3396, 0.5976], ["Si", 0.3311, 0.6743, 0.5972], ["Si", 0.3374, 0.1609, 0.5995], ["Si", 0.4961, 0.4969, 0.5985], ["Si", 0.6646, 0.8327, 0.5964], ["Si", 0.5103, 0.0011, 0.5979], ["Si", 0.6673, 0.3344, 0.5978], ["Si", 0.8334, 0.665, 0.5981], ["Si", 0.8423, 0.1741, 0.5961], ["C", 0.164, 0.6716, 0.5843], ["C", 0.3384, 0.9989, 0.5849], ["C", 0.169, 0.167, 0.5863], ["C", 0.3352, 0.5058, 0.5843], ["C", 0.5006, 0.8339, 0.5829], ["C", 0.4976, 0.3312, 0.5849], ["C", 0.6651, 0.6642, 0.5852], ["C", 0.8312, 0.0012, 0.5829], ["C", 0.6714, 0.1701, 0.5841], ["C", 0.8325, 0.5001, 0.5836], ["C", 0.9974, 0.8365, 0.5844], ["C", 0.0062, 0.3389, 0.583], ["Si", 0.1658, 0.6677, 0.5432], ["Si", 0.3344, 0.9994, 0.5433], ["Si", 0.1674, 0.1665, 0.5437], ["Si", 0.3338, 0.5014, 0.5431], ["Si", 0.4998, 0.8334, 0.5425], ["Si", 0.4992, 0.3326, 0.5434], ["Si", 0.6659, 0.6655, 0.5434], ["Si", 0.8328, 0.9999, 0.5424], ["Si", 0.6676, 0.1673, 0.543], ["Si", 0.8331, 0.4998, 0.5431], ["Si", 0.9992, 0.8335, 0.5432], ["Si", 0.0014, 0.3349, 0.5426], ["C", 0.1667, 0.5, 0.5293], ["C", 0.3333, 0.8333, 0.5293], ["C", 0.1667, 1.0, 0.5293], ["C", 0.3333, 0.3333, 0.5293], ["C", 0.5, 0.6667, 0.5293], ["C", 0.5, 0.1667, 0.5293], ["C", 0.6667, 0.5, 0.5293], ["C", 0.8333, 0.8333, 0.5293], ["C", 0.6667, 1.0, 0.5293], ["C", 0.8333, 0.3333, 0.5293], ["C", 0.0, 0.6667, 0.5293], ["C", 0.0, 0.1667, 0.5293], ["Si", 0.1667, 0.5, 0.4879], ["Si", 0.3333, 0.8333, 0.4879], ["Si", 0.1667, 1.0, 0.4879], ["Si", 0.3333, 0.3333, 0.4879], ["Si", 0.5, 0.6667, 0.4879], ["Si", 0.5, 0.1667, 0.4879], ["Si", 0.6667, 0.5, 0.4879], ["Si", 0.8333, 0.8333, 0.4879], ["Si", 0.6667, 1.0, 0.4879], ["Si", 0.8333, 0.3333, 0.4879], ["Si", 0.0, 0.6667, 0.4879], ["Si", 0.0, 0.1667, 0.4879], ["C", 0.1667, 0.6667, 0.4742], ["C", 0.3333, 0.0, 0.4742], ["C", 0.1667, 0.1667, 0.4742], ["C", 0.3333, 0.5, 0.4742], ["C", 0.5, 0.8333, 0.4742], ["C", 0.5, 0.3333, 0.4742], ["C", 0.6667, 0.6667, 0.4742], ["C", 0.8333, 0.0, 0.4742], ["C", 0.6667, 0.1667, 0.4742], ["C", 0.8333, 0.5, 0.4742], ["C", 0.0, 0.8333, 0.4742], ["C", 0.0, 0.3333, 0.4742], ["Si", 0.1667, 0.6667, 0.433], ["Si", 0.3333, 0.0, 0.433], ["Si", 0.1667, 0.1667, 0.433], ["Si", 0.3333, 0.5, 0.433], ["Si", 0.5, 0.8333, 0.433], ["Si", 0.5, 0.3333, 0.433], ["Si", 0.6667, 0.6667, 0.433], ["Si", 0.8333, 0.0, 0.433], ["Si", 0.6667, 0.1667, 0.433], ["Si", 0.8333, 0.5, 0.433], ["Si", 0.0, 0.8333, 0.433], ["Si", 0.0, 0.3333, 0.433], ["C", 1.0, 0.5, 0.4194], ["C", 0.1667, 0.8333, 0.4194], ["C", 0.0, 0.0, 0.4194], ["C", 0.1667, 0.3333, 0.4194], ["C", 0.3333, 0.6667, 0.4194], ["C", 0.3333, 0.1667, 0.4194], ["C", 0.5, 0.5, 0.4194], ["C", 0.6667, 0.8333, 0.4194], ["C", 0.5, 1.0, 0.4194], ["C", 0.6667, 0.3333, 0.4194], ["C", 0.8333, 0.6667, 0.4194], ["C", 0.8333, 0.1667, 0.4194], ["Si", 1.0, 0.5, 0.3781], ["Si", 0.1667, 0.8333, 0.3781], ["Si", 0.0, 0.0, 0.3781], ["Si", 0.1667, 0.3333, 0.3781], ["Si", 0.3333, 0.6667, 0.3781], ["Si", 0.3333, 0.1667, 0.3781], ["Si", 0.5, 0.5, 0.3781], ["Si", 0.6667, 0.8333, 0.3781], ["Si", 0.5, 1.0, 0.3781], ["Si", 0.6667, 0.3333, 0.3781], ["Si", 0.8333, 0.6667, 0.3781], ["Si", 0.8333, 0.1667, 0.3781], ["C", 0.1667, 0.6667, 0.3643], ["C", 0.3333, 0.0, 0.3643], ["C", 0.1667, 0.1667, 0.3643], ["C", 0.3333, 0.5, 0.3643], ["C", 0.5, 0.8333, 0.3643], ["C", 0.5, 0.3333, 0.3643], ["C", 0.6667, 0.6667, 0.3643], ["C", 0.8333, 0.0, 0.3643], ["C", 0.6667, 0.1667, 0.3643], ["C", 0.8333, 0.5, 0.3643], ["C", 0.0, 0.8333, 0.3643], ["C", 0.0, 0.3333, 0.3643], ["H", 0.1667, 0.6667, 0.341], ["H", 0.3333, 0.0, 0.341], ["H", 0.1667, 0.1667, 0.341], ["H", 0.3333, 0.5, 0.341], ["H", 0.5, 0.8333, 0.341], ["H", 0.5, 0.3333, 0.341], ["H", 0.6667, 0.6667, 0.341], ["H", 0.8333, 0.0, 0.341], ["H", 0.6667, 0.1667, 0.341], ["H", 0.8333, 0.5, 0.341], ["H", 0.0, 0.8333, 0.341], ["H", 0.0, 0.3333, 0.341], ["Si", 0.9994, 0.5029, 0.0015], ["Si", 0.1652, 0.8326, 0.0016], ["Si", 0.9985, 0.9934, 0.0008], ["Si", 0.1647, 0.328, 0.0019], ["Si", 0.3228, 0.6575, 0.999], ["Si", 0.3296, 0.1684, 0.0007], ["Si", 0.4994, 0.4942, 0.9998], ["Si", 0.6595, 0.8299, 0.9974], ["Si", 0.5017, 0.0092, 0.998], ["Si", 0.6722, 0.3339, 0.002], ["Si", 0.8337, 0.6664, 0.0012], ["Si", 0.8416, 0.1685, 0.9986], ["C", 0.1664, 0.6675, 0.0148], ["C", 0.3333, 0.0018, 0.0128], ["C", 0.1625, 0.1617, 0.015], ["C", 0.3338, 0.497, 0.0133], ["C", 0.494, 0.8329, 0.0104], ["C", 0.5013, 0.3307, 0.0142], ["C", 0.6639, 0.6657, 0.0122], ["C", 0.8302, 0.9959, 0.0118], ["C", 0.6719, 0.1655, 0.0133], ["C", 0.8333, 0.5012, 0.0148], ["C", 0.999, 0.831, 0.0157], ["C", 0.0008, 0.3349, 0.0141], ["Si", 0.1668, 0.6669, 0.0554], ["Si", 0.3336, 0.0004, 0.0547], ["Si", 0.1657, 0.1652, 0.0555], ["Si", 0.3336, 0.4996, 0.0548], ["Si", 0.4986, 0.8335, 0.0537], ["Si", 0.5001, 0.3328, 0.0552], ["Si", 0.6659, 0.6666, 0.0544], ["Si", 0.8322, 0.9989, 0.0542], ["Si", 0.6679, 0.1658, 0.0547], ["Si", 0.8335, 0.5005, 0.0556], ["Si", 0.9999, 0.8329, 0.0558], ["Si", 0.9997, 0.3333, 0.0551], ["C", 0.1667, 0.5, 0.0685], ["C", 0.3333, 0.8333, 0.0685], ["C", 0.1667, 1.0, 0.0685], ["C", 0.3333, 0.3333, 0.0685], ["C", 0.5, 0.6667, 0.0685], ["C", 0.5, 0.1667, 0.0685], ["C", 0.6667, 0.5, 0.0685], ["C", 0.8333, 0.8333, 0.0685], ["C", 0.6667, 1.0, 0.0685], ["C", 0.8333, 0.3333, 0.0685], ["C", 0.0, 0.6667, 0.0685], ["C", 0.0, 0.1667, 0.0685], ["Si", 0.1667, 0.5, 0.1098], ["Si", 0.3333, 0.8333, 0.1098], ["Si", 0.1667, 1.0, 0.1098], ["Si", 0.3333, 0.3333, 0.1098], ["Si", 0.5, 0.6667, 0.1098], ["Si", 0.5, 0.1667, 0.1098], ["Si", 0.6667, 0.5, 0.1098], ["Si", 0.8333, 0.8333, 0.1098], ["Si", 0.6667, 1.0, 0.1098], ["Si", 0.8333, 0.3333, 0.1098], ["Si", 0.0, 0.6667, 0.1098], ["Si", 0.0, 0.1667, 0.1098], ["C", 0.1667, 0.6667, 0.1236], ["C", 0.3333, 0.0, 0.1236], ["C", 0.1667, 0.1667, 0.1236], ["C", 0.3333, 0.5, 0.1236], ["C", 0.5, 0.8333, 0.1236], ["C", 0.5, 0.3333, 0.1236], ["C", 0.6667, 0.6667, 0.1236], ["C", 0.8333, 0.0, 0.1236], ["C", 0.6667, 0.1667, 0.1236], ["C", 0.8333, 0.5, 0.1236], ["C", 0.0, 0.8333, 0.1236], ["C", 0.0, 0.3333, 0.1236], ["Si", 0.1667, 0.6667, 0.1648], ["Si", 0.3333, 0.0, 0.1648], ["Si", 0.1667, 0.1667, 0.1648], ["Si", 0.3333, 0.5, 0.1648], ["Si", 0.5, 0.8333, 0.1648], ["Si", 0.5, 0.3333, 0.1648], ["Si", 0.6667, 0.6667, 0.1648], ["Si", 0.8333, 0.0, 0.1648], ["Si", 0.6667, 0.1667, 0.1648], ["Si", 0.8333, 0.5, 0.1648], ["Si", 0.0, 0.8333, 0.1648], ["Si", 0.0, 0.3333, 0.1648], ["C", 1.0, 0.5, 0.1784], ["C", 0.1667, 0.8333, 0.1784], ["C", 0.0, 0.0, 0.1784], ["C", 0.1667, 0.3333, 0.1784], ["C", 0.3333, 0.6667, 0.1784], ["C", 0.3333, 0.1667, 0.1784], ["C", 0.5, 0.5, 0.1784], ["C", 0.6667, 0.8333, 0.1784], ["C", 0.5, 1.0, 0.1784], ["C", 0.6667, 0.3333, 0.1784], ["C", 0.8333, 0.6667, 0.1784], ["C", 0.8333, 0.1667, 0.1784], ["Si", 1.0, 0.5, 0.2197], ["Si", 0.1667, 0.8333, 0.2197], ["Si", 0.0, 0.0, 0.2197], ["Si", 0.1667, 0.3333, 0.2197], ["Si", 0.3333, 0.6667, 0.2197], ["Si", 0.3333, 0.1667, 0.2197], ["Si", 0.5, 0.5, 0.2197], ["Si", 0.6667, 0.8333, 0.2197], ["Si", 0.5, 1.0, 0.2197], ["Si", 0.6667, 0.3333, 0.2197], ["Si", 0.8333, 0.6667, 0.2197], ["Si", 0.8333, 0.1667, 0.2197], ["C", 0.1667, 0.6667, 0.2335], ["C", 0.3333, 0.0, 0.2335], ["C", 0.1667, 0.1667, 0.2335], ["C", 0.3333, 0.5, 0.2335], ["C", 0.5, 0.8333, 0.2335], ["C", 0.5, 0.3333, 0.2335], ["C", 0.6667, 0.6667, 0.2335], ["C", 0.8333, 0.0, 0.2335], ["C", 0.6667, 0.1667, 0.2335], ["C", 0.8333, 0.5, 0.2335], ["C", 0.0, 0.8333, 0.2335], ["C", 0.0, 0.3333, 0.2335], ["H", 0.1667, 0.6667, 0.2568], ["H", 0.3333, 0.0, 0.2568], ["H", 0.1667, 0.1667, 0.2568], ["H", 0.3333, 0.5, 0.2568], ["H", 0.5, 0.8333, 0.2568], ["H", 0.5, 0.3333, 0.2568], ["H", 0.6667, 0.6667, 0.2568], ["H", 0.8333, 0.0, 0.2568], ["H", 0.6667, 0.1667, 0.2568], ["H", 0.8333, 0.5, 0.2568], ["H", 0.0, 0.8333, 0.2568], ["H", 0.0, 0.3333, 0.2568], ["O", 0.9669, 0.6497, 0.708], ["O", 0.9623, 0.8855, 0.7364], ["O", 0.3282, 0.31, 0.7696], ["Si", 0.1022, 0.6198, 0.7124], ["O", 0.0034, 0.5174, 0.9663], ["O", 0.1677, 0.6691, 0.919], ["Zn", 0.5298, 0.3082, 0.6637], ["Si", 0.5986, 0.209, 0.9441], ["O", 0.7145, 0.4475, 0.6871], ["Si", 0.9063, 0.093, 0.655], ["O", 0.519, 0.2708, 0.7398], ["O", 0.8554, 0.6835, 0.9656], ["Si", 0.7202, 0.0719, 0.8336], ["Si", 0.7929, 0.5469, 0.715], ["O", 0.2812, 0.6197, 0.9643], ["O", 0.5844, 0.9303, 0.8223], ["O", 0.6009, 0.5138, 0.7752], ["Si", 0.4113, 0.3273, 0.9436], ["Zn", 0.8406, 0.4902, 0.6524], ["Si", 0.673, 0.6684, 0.7917], ["O", 0.3563, 0.1403, 0.6359], ["O", 0.1296, 0.3926, 0.8228], ["O", 0.7378, 0.7668, 0.9146], ["Si", 0.0252, 0.249, 0.9429], ["O", 0.6612, 0.6481, 0.8273], ["Si", 0.1654, 0.1887, 0.7607], ["O", 0.6209, 0.9252, 0.9086], ["O", 0.1601, 0.018, 0.6787], ["O", 0.6585, 0.8367, 0.6319], ["O", 0.9438, 0.9472, 0.8776], ["O", 0.2329, 0.7351, 0.7329], ["Si", 0.6107, 0.7914, 0.9269], ["O", 0.9281, 0.3853, 0.7837], ["Si", 0.3274, 0.4326, 0.655], ["O", 0.2007, 0.8714, 0.8591], ["O", 0.8401, 0.662, 0.6336], ["O", 0.3396, 0.3719, 0.9171], ["O", 0.5701, 0.0516, 0.7208], ["O", 0.9969, 0.8077, 0.9174], ["O", 0.3579, 0.3508, 0.8332], ["O", 0.3742, 0.8344, 0.7817], ["O", 0.5404, 0.001, 0.6334], ["O", 0.311, 0.872, 0.6719], ["O", 0.6937, 0.3368, 0.9668], ["O", 0.0714, 0.4, 0.9264], ["Zn", 0.1497, 0.7378, 0.8863], ["Si", 0.4712, 0.2895, 0.8309], ["Si", 0.2237, 0.3632, 0.847], ["O", 0.3462, 0.5618, 0.6742], ["O", 0.7014, 0.111, 0.8655], ["O", 0.1608, 0.6168, 0.6814], ["Si", 0.5378, 0.8704, 0.7875], ["O", 0.6891, 0.1898, 0.918], ["Si", 0.3261, 0.7121, 0.6676], ["O", 0.3228, 0.1889, 0.9654], ["O", 0.997, 0.5001, 0.6329], ["O", 0.7298, 0.6541, 0.7234], ["O", 0.8328, 0.2122, 0.7369], ["O", 0.1106, 0.2124, 0.8626], ["O", 0.7521, 0.0336, 0.6719], ["O", 0.4978, 0.8163, 0.6784], ["Si", 0.7026, 0.0465, 0.7363], ["Si", 0.872, 0.7942, 0.8947], ["O", 0.1884, 0.3532, 0.6333], ["O", 0.3149, 0.3071, 0.6781], ["Si", 0.1352, 0.5553, 0.9435], ["O", 0.999, 0.9676, 0.965], ["O", 0.4383, 0.0118, 0.8917], ["O", 0.4956, 0.4724, 0.964], ["O", 0.3282, 0.6991, 0.6318], ["Si", 0.283, 0.9958, 0.6599], ["O", 0.8784, 0.1867, 0.6307], ["Si", 0.6675, 0.5643, 0.8558], ["O", 0.226, 0.0845, 0.8928], ["Zn", 0.9666, 0.8319, 0.6555], ["O", 0.6536, 0.0132, 0.7709], ["O", 0.0282, 0.1417, 0.9183], ["O", 0.5721, 0.7404, 0.7844], ["O", 0.6645, 0.3357, 0.6331], ["O", 0.1467, 0.8318, 0.9657], ["O", 0.7963, 0.4506, 0.7431], ["Si", 0.1678, 0.1663, 0.6907], ["O", 0.6388, 0.8219, 0.9615], ["O", 0.8752, 0.1778, 0.9626], ["O", 0.4552, 0.6552, 0.9175], ["O", 0.867, 0.1665, 0.8178], ["O", 0.4246, 0.1346, 0.6889], ["Si", 0.8165, 0.8305, 0.7163], ["O", 0.4034, 0.1371, 0.8472], ["Si", 0.6064, 0.9214, 0.6543], ["Si", 0.3141, 0.0257, 0.8727], ["O", 0.8244, 0.6598, 0.8722], ["O", 0.0432, 0.4685, 0.7301], ["O", 0.1552, 0.3038, 0.9667], ["O", 0.6262, 0.4017, 0.8464], ["O", 0.5066, 0.2619, 0.7982], ["O", 0.7369, 0.9194, 0.7285], ["O", 0.857, 0.8629, 0.6834], ["Si", 0.2615, 0.8465, 0.7585], ["O", 0.0618, 0.2483, 0.7729], ["O", 0.2867, 0.491, 0.8717], ["O", 0.5093, 0.2728, 0.9268], ["O", 0.5484, 0.5441, 0.8796], ["O", 0.1027, 0.04, 0.7799], ["Si", 0.4603, 0.115, 0.7222], ["O", 0.9686, 0.0054, 0.6338], ["O", 0.4719, 0.4713, 0.6348], ["O", 0.8458, 0.776, 0.7864], ["O", 0.1069, 0.8032, 0.774], ["O", 0.1646, 0.1719, 0.726], ["O", 0.0294, 0.176, 0.6795], ["Si", 0.493, 0.3415, 0.7688], ["Si", 0.0031, 0.3035, 0.7988], ["Si", 0.0822, 0.1002, 0.8886], ["O", 0.156, 0.8789, 0.6334], ["Si", 0.0004, 0.8232, 0.9527], ["O", 0.5139, 0.0552, 0.9627], ["Si", 0.4058, 0.5163, 0.8967], ["Si", 0.6055, 0.0556, 0.896], ["O", 0.3289, 0.0066, 0.7443], ["Si", 0.896, 0.3768, 0.748], ["Si", 0.0014, 0.872, 0.7694]]}, "definitions": "The barrier for holes is the channel's valence edge less the insulator's, and that for electrons is the insulator's conduction edge less the channel's. By our own rule, the glass's valence edge passes over one filled level for every 20 anions, which in oxides usually puts it 0.2 to 0.7 eV under the highest, and with nitrogen can put it further. Its conduction edge passes over up to as many empty levels that are spread over fewer than ten atoms.", "run_times": ["r²SCAN and HSE06 on the channel's crystal (8 atoms): 8 s on 16 vCPUs (Intel Xeon).", "melt, quench and vibrations of the glass with PET-MAD, 6 runs (116 atoms): 1,247 to 2,965 s each on 4 vCPUs (AMD EPYC, Intel Xeon).", "r²SCAN relaxation of the glass in the DFT code, 6 runs (116 atoms): 167 to 259 s each on 16 vCPUs (AMD EPYC, Intel Xeon).", "levels of the glass in the DFT code, once with HSE06 and twice with dielectric-dependent PBE0, 6 runs (116 atoms): 216 to 389 s each on 16 vCPUs (AMD EPYC, Intel Xeon).", "melt and quench of the insulator on the channel with PET-MAD, 10 runs (290 atoms): 1,285 to 1,750 s each on 16 vCPUs (AMD EPYC).", "r²SCAN relaxation of the stack in the DFT code, 10 runs (386 atoms): 127 to 321 s each on 16 vCPUs (AMD EPYC, Intel Xeon)."]}